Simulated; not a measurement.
{"material": "a (110) superlattice of rock-salt MgO and ZnO, with 1 and 1 planes of cations in turn, stress-free", "wanted": "its permittivity, soft modes and gap, as a capacitor's dielectric", "series": ["a (110) superlattice of rock-salt MgO and another oxide, with 1 and 1 planes of cations in turn, stress-free: that oxide changes", "a (hkl) superlattice of rock-salt MgO and ZnO, with 1 and 1 planes of cations in turn, stress-free: the layers' plane changes", "a (110) superlattice of rock-salt MgO and ZnO, stress-free: the number of planes of each changes"], "method": "Plane-wave PAW DFT in VASP 6.6.1 (a patched build, r10), at 0 K and without spin, in a neutral periodic cell, Mg₂Zn₂O₄. It has a cutoff of 600 eV, mostly the GW potentials, a correction for Pulay stress, and 27 k-points, moved a quarter of a step off Γ. The learned potential PET-MAD searched for distortions from 34 shaken starts, and PBEsol relaxed its lowest minimum. Each functional relaxed the atoms and the lattice itself, and went on downhill wherever a vibration at Γ was unstable, alone or with a strain, whose stiffness was taken from the learned potential. So only distortions with this cell's period were tried. Force constants are by central differences: along all 21 directions in PBEsol, and along the soft and polar ones (6 in r²SCAN+rVV10 and 6 in the LDA) in the others, with PBEsol's between the rest. Optical permittivities and Born charges are by perturbation theory, which VASP doesn't have for meta-GGAs. So each permittivity that is labelled r²SCAN+rVV10 has that functional's structure and forces, but PBEsol's optical part and Born charges on that structure. For fields of 1 MV/cm, the atoms are relaxed at fixed strain under the field's forces on their zero-field Born charges, with the symmetry that the field leaves. Gaps are on a finer mesh through Γ. A hybrid's is for the r²SCAN+rVV10 structure, as PBEsol's gap there plus the hybrid's change from it on a coarse mesh. The dielectric-dependent hybrid is PBE0 with its share of exact exchange set to 1 over PBEsol's mean optical permittivity there. In r²SCAN+rVV10 the force on an atom of Zn has a numerical ripple as it crosses the real-space grid. That was measured by sliding the whole crystal rigidly, at one k-point, and taken off the force constants, though some of it remains in the structure and in the values in a field. G₀W₀'s gap is likewise PBEsol's plus its change, from PBEsol's orbitals in the primitive cell, with full-frequency screening and the basis extrapolated from cutoffs of 250 and 400 eV.", "definitions": "Permittivities are relative and at fixed strain, for one domain with classical ions at 0 K, and have no part from moving walls, hopping defects or carriers. a, b and c are the conventional axes of the ideal rock-salt structure, as this cell deforms them. Where it shears them, values along a, b and c are along the three perpendicular directions that lie nearest to them. A mean is a third of the trace. A numerical range is for every force constant being 0.1 eV/Å² stiffer or softer, and a permittivity is given as over a value where a direction that carries a dipole is too flat to resolve. The permittivity between two fields is the change in electric displacement over the change in field, each applied to the relaxed cell. An axis's soft mode is the lowest transverse vibration that gives at least a tenth of the ions' permittivity along it, or else the one that gives most. Where several give about a tenth, a slight change in the forces can change which that is. A negative frequency is an imaginary one. A polar distortion is one that allows a polarisation which the ions on their ideal sites wouldn't, and may be only a dopant's off-centring. Shifts are from the nearest ideal sites, less the anions' mean shift. Their polarisation has no part from the electrons, and includes that of the atoms that move around a dopant or vacancy, which isn't ferroelectricity. Space groups hold within 0.012 Å, and coordinations are Hoppe's effective ones. A cell's framework is the bonds of the cations on Mg's sites, up to 1.3 times each one's mean length. The cell counts as its phase while it keeps most of the ideal framework's bonds, gains few others, and keeps roughly its shape, so it may be tilted, distorted, or rebuilt around a dopant.", "known_errors": ["Against measurements, where the first method is judged by marks that were set beforehand. In these checks alone, a cell with any polar distortion counts as having a 1/ε of 0, since none of the measured crystals is ferroelectric.", "1/ε of rock-salt oxides at room temperature, in r²SCAN+rVV10, PBEsol and the LDA: 4 values are off by a mean 20%, 32% and 29%, or with signs −18%, −32% and −27% (mark 20%). That passes.", "1/ε between undoped oxides or their axes, in r²SCAN+rVV10, PBEsol and the LDA: 20 changes are off by 23%, 24% and 26% of their mean size (mark 50%); the sign is right in 20, 20 and 20 of 20 (mark 80%). That passes. Scored again afterwards, with each polar cell's own permittivity: 20 changes are off by 24%, 26% and 26% of their mean size; the sign is right in 20, 19 and 20 of 20.", "The permittivity in a field has no check against measurements for such oxides.", "Undoped oxides' soft modes at room temperature, in r²SCAN+rVV10, PBEsol and the LDA: 11 values are off by a mean 17%, 27% and 15%, or with signs −14%, −27% and −9% (mark 15%). That misses.", "Undoped oxides' lattice constants at room temperature, in r²SCAN+rVV10, PBEsol and the LDA: 12 values are off by a mean 0.2%, 0.3% and 1.2%, or with signs −0.2%, −0.3% and −1.2% (mark 0.5%). That passes.", "Undoped oxides' optical permittivity, which for the first method is PBEsol's on its structure, in r²SCAN+rVV10, PBEsol and the LDA: 7 values are off by a mean 15%, 16% and 15%, or with signs 15%, 16% and 15% (mark 10%). That misses.", "Undoped oxides' gaps, mostly optical ones, in HSE06, the dielectric-dependent hybrid, r²SCAN+rVV10, PBEsol and the LDA: 18 values are off by a mean 8%, 6%, 29%, 42% and 40%, or with signs −2.6%, 3.0%, −29%, −42% and −40% (mark 10%); 11 changes are off by 38%, 20%, 38%, 48% and 43% of their mean size (mark 50%); the sign is right in 10, 11, 10, 9 and 10 of 11 (mark 80%). That passes.", "No superlattice has a check against measurements.", "Measured films of about Mg₁₃Be₃O₁₆ have a permittivity of 18 (Lee and others), nearly twice MgO's, which this method misses: r²SCAN+rVV10 gives about 9.6, against MgO's 9.5.", "A finer k-mesh moved a soft mode's force constant by up to 0.1 eV/Å² in rutile, anatase and SrTiO₃, which is about 3% of a permittivity of 100, and 30% of one of 1,000. Equivalent axes can differ by as much. Four cases were repeated whole on finer meshes, which moved their gaps by under 1%.", "In the first 63 repeats in Quantum ESPRESSO, with other potentials, PBEsol's 1/ε differed by a median 3%. Soft crystals differed more: KTaO₃'s permittivity was about 330 here and 2,500 there, and BaO's 109 and 75.", "The learned potential slightly favours polar forms. Of the first 135 cells that were searched again from another seed, two ended lower, by 1 and 4 meV per formula unit. "], "static_permittivity_normal_to_the_layers": {"r²SCAN+rVV10": 14.9, "PBEsol": 16.6, "LDA": 15.4}, "static_permittivity_along_a_b_c": {"r²SCAN+rVV10": [14.9, 14.9, 14.5], "PBEsol": [16.6, 16.6, 15.9], "LDA": [15.4, 15.4, 14.8]}, "mean_static_permittivity": {"r²SCAN+rVV10": 14.7, "PBEsol": 16.4, "LDA": 15.2}, "optical_permittivity_along_a_b_c": {"PBEsol on the r²SCAN+rVV10 structure": [4.24, 4.24, 4.25], "PBEsol": [4.27, 4.27, 4.28], "LDA": [4.14, 4.14, 4.15]}, "normal to the layers": {"static_permittivity's_numerical_range": {"r²SCAN+rVV10": [14.7, 15.0], "PBEsol": [16.4, 16.8], "LDA": [15.3, 15.5]}, "permittivity_between_fields_of_±1_MV_per_cm": {"r²SCAN+rVV10": 15.0, "PBEsol": 16.6, "LDA": 15.4}, "polarisation_gained_in_each_field_uC_per_cm2": {"r²SCAN+rVV10": [1.24, 1.24], "PBEsol": [1.38, 1.38], "LDA": [1.27, 1.27]}, "energy_stored_in_each_field_J_per_cm3": {"r²SCAN+rVV10": [0.62, 0.62], "PBEsol": [0.69, 0.69], "LDA": [0.64, 0.64]}}, "soft_mode_along_a_b_c_per_cm": {"r²SCAN+rVV10": [197, 197, 267], "PBEsol": [183, 183, 247], "LDA": [189, 189, 259]}, "its_share_of_the_ions'_permittivity": {"r²SCAN+rVV10": [0.18, 0.18, 0.52], "PBEsol": [0.21, 0.21, 0.55], "LDA": [0.19, 0.19, 0.52]}, "the_cell's_lowest_and_highest_optical_vibration_per_cm": {"PBEsol": [144, 497]}, "gap_eV": {"r²SCAN+rVV10": 2.34, "PBEsol": 1.56, "LDA": 1.8, "HSE06": 3.55, "dielectric-dependent hybrid": 4.14, "G₀W₀": 3.8}, "dielectric-dependent_hybrid's_share_of_exact_exchange": 0.236, "space_group": {"r²SCAN+rVV10": "P4/mmm", "PBEsol": "P4/mmm", "LDA": "P4/mmm"}, "a_b_c_A": {"r²SCAN+rVV10": [4.229, 4.229, 4.223], "PBEsol": [4.244, 4.244, 4.235], "LDA": [4.194, 4.194, 4.186]}, "angles_deg": {"r²SCAN+rVV10": [90.0, 90.0, 90.0], "PBEsol": [90.0, 90.0, 90.0], "LDA": [90.0, 90.0, 90.0]}, "volume_per_formula_unit_A3": {"r²SCAN+rVV10": 18.88, "PBEsol": 19.07, "LDA": 18.41}, "mean_polar_shift_of_Mg_along_a_b_c_A": {"r²SCAN+rVV10": [0.0, 0.0, 0.0], "PBEsol": [0.0, 0.0, 0.0], "LDA": [0.0, 0.0, 0.0]}, "what_explains_them_in_r²SCAN+rVV10": {"by_element": {"Mg": {"mean_bond_A": 2.113, "shortest_bond_A": 2.111, "coordination": 6.0, "largest_shift_A": 0.0, "mean_PBEsol_born_charge_along_a_b_c_e": [2.0, 2.0, 2.03]}, "Zn": {"mean_bond_A": 2.113, "shortest_bond_A": 2.111, "coordination": 6.0, "largest_shift_A": 0.0, "mean_PBEsol_born_charge_along_a_b_c_e": [2.36, 2.36, 2.35]}, "O": {"largest_shift_A": 0.0, "mean_PBEsol_born_charge_along_a_b_c_e": [-2.18, -2.18, -2.19]}}, "framework's_bonds": {"ideal": 24, "lost": 0, "new": 0}, "valence_edge": {"over_the_mean_potential_at_the_oxygen_cores_eV": 122.8, "elements'_shares": {"O": 0.68, "Zn": 0.32}}, "conduction_edge": {"over_the_mean_potential_at_the_oxygen_cores_eV": 125.14, "elements'_shares": {"Zn": 0.6, "O": 0.35, "Mg": 0.05}}}, "changes": {"from": "rock-salt MgO, stress-free", "1000 over the mean static permittivity": {"r²SCAN+rVV10": -37.9, "PBEsol": -38.1, "LDA": -40.5, "methods_agree_on_the_sign": "yes"}, "the gap, in eV": {"r²SCAN+rVV10": -3.41, "PBEsol": -3.09, "LDA": -3.24, "HSE06": -3.11, "dielectric-dependent hybrid": -3.97, "G₀W₀": -4.0, "methods_agree_on_the_sign": "yes"}}, "wholly_in_r²SCAN+rVV10": {"method": "The same structure and force constants, with r²SCAN+rVV10's own optical permittivity and Born charges, from finite fields on a k-mesh of their own. In tests in PBEsol, such meshes made the optical permittivity 2 to 3% too low.", "static_permittivity_along_a_b_c": [14.4, 14.4, 14.1], "optical_permittivity_along_a_b_c": [3.75, 3.75, 3.8]}, "r²SCAN+rVV10_structure": {"cell_A": [[4.229, 0.0, 0.0], [0.0, 4.229, 0.0], [0.0, 0.0, 4.223]], "fractional_positions": {"Mg": "0.0000 0.0000 0.0000; 0.5000 0.5000 0.0000", "Zn": "0.0000 0.5000 0.5000; 0.5000 0.0000 0.5000", "O": "0.5000 0.5000 0.5000; 0.5000 0.0000 0.0000; 0.0000 0.5000 0.0000; 0.0000 0.0000 0.5000"}}, "run_times": ["a search with the learned potential PET-MAD, 3 runs (8 to 16 atoms): 26 to 43 s each on 16 vCPUs (AMD EPYC).", "PBEsol relaxation in VASP, 6 runs (8 to 16 atoms): 9 to 29 s each on 16 vCPUs (AMD EPYC, Intel Xeon).", "PBEsol forces on displaced atoms in VASP, 2 runs (8 to 16 atoms): 58 to 86 s each on 16 vCPUs (AMD EPYC).", "r²SCAN+rVV10 relaxation in VASP, 3 runs (8 to 16 atoms): 81 to 439 s each on 16 vCPUs (AMD EPYC, Intel Xeon).", "PBEsol permittivity and Born charges by perturbation theory in VASP, 3 runs (8 to 16 atoms): 90 to 230 s each on 16 vCPUs (AMD EPYC, Intel Xeon).", "r²SCAN+rVV10 forces on displaced atoms in VASP, 2 runs (8 to 16 atoms): 251 to 383 s each on 16 vCPUs (AMD EPYC).", "r²SCAN+rVV10 forces on a crystal that slides across the grid in VASP (8 atoms): 73 s on 16 vCPUs (Intel Xeon).", "r²SCAN+rVV10 relaxation under constant forces in VASP (8 atoms): 171 s on 16 vCPUs (AMD EPYC).", "r²SCAN+rVV10 levels on a fine mesh in VASP (8 atoms): 167 s on 16 vCPUs (AMD EPYC).", "PBEsol relaxation under constant forces in VASP (8 atoms): 17 s on 16 vCPUs (Intel Xeon).", "PBEsol levels on a fine mesh in VASP, 4 runs (8 to 16 atoms): 38 to 85 s each on 16 vCPUs (AMD EPYC, Intel Xeon).", "LDA relaxation in VASP, 3 runs (8 to 16 atoms): 22 to 38 s each on 16 vCPUs (AMD EPYC, Intel Xeon).", "LDA forces on displaced atoms in VASP, 2 runs (8 to 16 atoms): 42 to 58 s each on 16 vCPUs (AMD EPYC).", "LDA permittivity and Born charges by perturbation theory in VASP (8 atoms): 59 s on 16 vCPUs (AMD EPYC).", "LDA relaxation under constant forces in VASP (8 atoms): 20 s on 16 vCPUs (Intel Xeon).", "LDA levels on a fine mesh in VASP (8 atoms): 47 s on 16 vCPUs (Intel Xeon).", "HSE06 single point in VASP, 3 runs (8 to 16 atoms): 86 to 140 s each on 32 vCPUs (AMD EPYC, Intel Xeon).", "dielectric-dependent hybrid single point in VASP (8 atoms): 62 s on 32 vCPUs (Intel Xeon).", "r²SCAN+rVV10 permittivity and Born charges in finite fields in VASP (8 atoms): 361 s on 32 vCPUs (Intel Xeon).", "PBEsol levels corrected by G₀W₀ in VASP (4 atoms): 777 s on 32 vCPUs (Intel Xeon)."]}